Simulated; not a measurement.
{"formula": "C16H26N2S2", "space_group": "P-1", "property": "spin–orbit splittings at the band edges", "method": {"name": "r²SCAN with spin–orbit coupling", "program": "dft", "known_error": "In our tests on 11 semiconductors with no atom heavier than tellurium, r²SCAN's split-off energies were typically 5% under the measured ones (in Carrier and Wei, arXiv:cond-mat/0403409), while its gaps are usually too narrow, and its spin splittings have had only one test against measurement (Sakano et al., arXiv:1205.3005)."}, "notes": ["The bands, and so the gap, were made self-consistent with spin–orbit coupling, with no atom moved.", "The crystal has an inversion, which with time reversal keeps every level twofold, so no band's spins are split.", "Coordinates of k are in the reciprocal axes of the conventional cell.", "The remaining notes are on the crystal's structure and ground state.", "In a crystal of molecules, the gap in r²SCAN+rVV10 was typically 35 to 45% narrower than by G₀W₀ in our tests."], "structure": {"cell": {"a": 5.613, "b": 8.469, "c": 8.818, "alpha": 94.13, "beta": 96.01, "gamma": 102.75}, "sites": [["C", "2i", 0.0006, 0.0041, 0.2893], ["C", "2i", 0.0842, 0.4742, 0.7475], ["C", "2i", 0.1559, 0.1431, 0.2162], ["C", "2i", 0.2787, 0.6371, 0.1364], ["C", "2i", 0.2885, 0.4438, 0.3228], ["C", "2i", 0.2867, 0.2821, 0.3309], ["C", "2i", 0.3385, 0.0825, 0.1226], ["C", "2i", 0.4429, 0.5431, 0.4493], ["H", "2i", 0.0531, 0.3784, 0.6514], ["H", "2i", 0.0339, 0.1946, 0.139], ["H", "2i", 0.1007, 0.092, 0.7983], ["H", "2i", 0.1163, 0.9494, 0.3675], ["H", "2i", 0.1315, 0.9532, 0.6453], ["H", "2i", 0.1898, 0.4371, 0.8442], ["H", "2i", 0.192, 0.5863, 0.7125], ["H", "2i", 0.1616, 0.6595, 0.037], ["H", "2i", 0.2427, -0.0158, 0.0357], ["H", "2i", 0.3313, 0.7491, 0.2156], ["H", "2i", 0.4456, 0.6105, 0.0983], ["H", "2i", 0.442, 0.1806, 0.0653], ["H", "2i", 0.4706, 0.0358, 0.1965], ["N", "2i", 0.1448, 0.4973, 0.2036], ["S", "2i", 0.4725, 0.2513, 0.4918]], "relaxed_in": "r²SCAN+rVV10", "starting_structure": "a measured one from the Crystallography Open Database"}, "values": {"r²SCAN_gap_without_the_coupling_eV": 3.31, "r²SCAN_gap_with_the_coupling_eV": 3.31, "valence_top_at": "zone-boundary point k = (0.5, 0, 0)", "conduction_bottom_at": "zone-boundary point k = (0, 0.5, −0.5)", "valence_spin_splitting_meV": 0, "valence_spin_splitting_coefficient_α_eV_Å": 0, "conduction_spin_splitting_meV": 0, "conduction_spin_splitting_coefficient_α_eV_Å": 0}, "ground_state": {"method": "r²SCAN+rVV10", "program": "dft", "energy_above_hull_meV_per_atom": 138, "magnetic_order": "none"}, "notes_on_the_results": {"notes": ["Without the coupling, neither edge is a threefold level that lies clear of the other bands, so no split-off energy is given.", "The remaining notes are on the crystal's structure and ground state.", "Its volume ends 9% smaller than in the measured structure from which it began. The calculation leaves out thermal and zero-point expansion."]}, "run_times": {"this_property": ["r²SCAN single point, 2 runs (46 atoms): 6 s (24 k-points) and 14 s (112 k-points) on 16 vCPUs (AMD EPYC).", "r²SCAN single point with band energies, 2 runs (46 atoms, 24 k-points): 8 s (bands at 29 k-points) and 11 s (bands at 105 k-points) on 16 vCPUs (AMD EPYC).", "r²SCAN+SOC single point with band energies (46 atoms, 24 k-points, with a search for the band edges over many further k-points): 16 s on 16 vCPUs (AMD EPYC).", "Together these used 15 vCPU-minutes."]}}